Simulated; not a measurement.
{"formula": "SrAu2SnSe4", "space_group": "I222", "property": "point defect", "of": {"defect": "Au vacancy"}, "method": {"name": "HSE06 supercell at one k-point, with the atoms held where r²SCAN+rVV10 left them after a search in PBEsol, and corrected for its size", "program": "VASP 6.6.1, with our DFT code for the band gap and the permittivities, and pydefect 0.10.1 for the correction"}, "notes": ["Charges from +1 to −1 were calculated, in a supercell of 48 atoms whose images lie 11.4 Å apart. There, at one mean-value k-point, away from Γ, VASP relaxed seven defect structures with PBEsol, and then, with r²SCAN+rVV10, the best at each charge that the defect held. A relaxation stops, often at its first step in the second functional, once it is predicted to gain under 4 meV more in the first or 8 meV in the second, and that gain is counted. One that runs out of steps may have up to 50 meV left. The size correction (after Kumagai and Oba) uses a static permittivity of 9 to 20 by axis.", "A shallow level's depth isn't the hybrid's own, since the model takes its mass and permittivity from the study in r²SCAN."], "caution": "Some of these results are doubtful; see the notes after them.", "values": {"host_band_gap_eV": 1.31, "stable_charges": [0, -1], "transition_levels": [{"charges": "0/-1", "above_valence_band_eV": 0.04, "below_conduction_band_eV": 1.27, "kind": "shallow acceptor"}]}, "structure": {"cell": {"a": 6.806, "b": 7.849, "c": 8.288}, "sites": [["Sr", "2a", 0, 0, 0], ["Au", "4h", 0.5, 0.3105, 0], ["Sn", "2d", 0, 0.5, 0], ["Se", "8k", 0.2136, 0.3077, 0.1776]], "relaxed_in": "r²SCAN+rVV10", "starting_structure": "a calculated one, made by putting other elements into a structure from the Materials Project or the Crystallography Open Database and relaxing it with the learned potential PET-OMat"}, "ground_state": {"method": "r²SCAN+rVV10", "program": "our DFT code", "energy_above_hull_meV_per_atom": 54, "magnetic_order": "none"}, "notes_on_the_results": {"notes": ["VASP then ran HSE06 on two of the defect's structures and on the perfect cell, with the atoms held. Those are the states that were stable in r²SCAN or might become so, and the hybrid hasn't tested any other charge. The valence-band top is the perfect cell's highest level, moved by r²SCAN's step from its k-point to the true top, and the gap of 1.3 eV is HSE06's by our DFT code. These values leave out spin–orbit coupling, which narrows the ground state's gap by 0.03 eV.", "As the Fermi level rises through the gap, the defect's charge goes from 0 to −1. (0/−1) is shallow: no deeper state of its hole was found, and a hydrogen-like model with a calculated band mass of 0.58 free-electron masses binds it by roughly 0.04 eV. No positive state was found to be stable in the gap.", "Counting from the valence-band top, the study from r²SCAN+rVV10's energies, in the same gap, has (0/−1) shallow, about 0.04 eV from the valence-band top by a hydrogen-like model.", "At a charge of −1, its 2 nearest Se (at first 2.44 Å away) move about 0.2 Å inwards, and its nearest Au (at first 2.97 Å away) moves about 0.15 Å inwards.", "In HSE06 some of the charge is in a band at a charge of 0, so that state is left out.", "These further numbers aren't settled. A state at a charge of 0 isn't counted, since some of the charge is in a band. If it is counted, then by HSE06's own states, at 0 and −1, (0/−1) lies 0.04 eV inside the valence band. The energy of so spread a hole depends on the cell. At its one k-point, the perfect crystal's highest filled level lies 0.15 eV below the valence-band top, and the hole gains up to 0.10 eV by exchange with itself.", "The remaining notes are on the crystal's structure and ground state.", "At its size, the gap in r²SCAN+rVV10 is typically 20 to 40% too narrow, by our tests, and can be under half the real one."], "on_the_method": {"known_error": "This sort of defect wasn't checked systematically, but donors' levels deeper than 0.1 eV were 0.3 eV from measured ones on average, and anion vacancies' 0.5 eV."}}, "run_times": {"this_property": ["Our DFT code, r²SCAN single point, 2 runs (8 atoms): 11 s (45 k-points) and 18 s (192 k-points) on 4 vCPUs (AMD EPYC).", "Our DFT code, r²SCAN single point with band energies, 2 runs (8 atoms, 108 k-points): 18 s (bands at 8 k-points) and 38 s (bands at 95 k-points) on 4 vCPUs (AMD EPYC).", "Our DFT code, HSE06 single point with band energies (8 atoms, 4×4×4 k-mesh, bands at 1 k-point): 74 s on 16 vCPUs (Intel Xeon).", "Our DFT code, r²SCAN single point with band energies (8 atoms, 108 k-points, bands at 4 k-points): 7 s on 4 vCPUs (AMD EPYC).", "Our DFT code, r²SCAN DFPT Γ-point phonons, permittivity and Born charges with their ground state (8 atoms, 108 k-points, further k-points of its own for the field's response): 93 s on 16 vCPUs (Intel Xeon).", "Our DFT code, r²SCAN DFPT Γ-point phonons with their ground state (8 atoms, 384 k-points): 3.1 min on 16 vCPUs (Intel Xeon).", "pydefect, finite-size charge corrections, 7 runs: 1 to 2 s each on 4 vCPUs (AMD EPYC), summing to 13 s.", "Its runs, timed or not, include those on the perfect crystal, and the semilocal search for the defect's structures."]}}